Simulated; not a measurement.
{"formula": "Na5AuSb2", "space_group": "R-3m", "property": "refractive index and optical absorption", "method": {"name": "r²SCAN+rVV10 by independent particles, moved to HSE06's gap, without excitons, local fields, phonons or spin–orbit coupling", "program": "dft", "known_error": "In our tests on 54 crystals with direct gaps over 1.2 eV, it missed the refractive index measured below the gap by 3% on average, while Abbe numbers were about a quarter too high, and absorption near the edge was often only half the measured."}, "notes": ["If p, d or f levels of Au and Sb form a band edge, spin–orbit coupling mixes them, which can brighten a weak or forbidden transition, though not one that parity forbids.", "Coordinates of k are in the reciprocal axes of the conventional cell.", "The remaining notes are on the crystal's structure and ground state.", "Without spin–orbit coupling, a narrow gap in r²SCAN+rVV10 of a compound of Sb, Te, Hg or Tl can be too wide as well as too narrow.", "With spin–orbit coupling a gap in r²SCAN+rVV10 is usually too narrow, so it needn't be nearer the real one than the gap without."], "caution": "Some of these results are doubtful; see the notes after them.", "structure": {"cell": {"a": 5.249, "c": 26.983}, "sites": [["Na", "3a", 0, 0, 0], ["Na", "6c", 0, 0, 0.1248], ["Na", "6c", 0, 0, 0.2815], ["Au", "3b", 0, 0, 0.5], ["Sb", "6c", 0, 0, 0.4028]], "relaxed_in": "r²SCAN+rVV10", "starting_structure": "a calculated one from the Open Quantum Materials Database"}, "values": {"refractive_index_at_long_wavelengths": 2.91, "electronic_permittivity": 8.67, "refractive_index_at_589_nm": 3.67, "refractive_index_at_589_nm_by_polarisation": {"across c": 3.08, "along c": 4.84}, "birefringence_at_long_wavelengths": 0.995, "birefringence_at_589_nm": 1.761, "abbe_number": null, "onset_of_direct_absorption_at_1_per_μm_eV": 1.56, "onset_above_band_gap_eV": 0.88, "onset_of_direct_absorption_at_10_per_μm_eV": 1.88, "direct_absorption_at_589_nm_per_μm": 23, "efficiency_of_an_ideal_solar_cell_0.5_μm_thick_by_direct_absorption_percent": 10.0}, "ground_state": {"method": "r²SCAN+rVV10", "program": "dft", "energy_above_hull_meV_per_atom": 11, "magnetic_order": "none"}, "notes_on_the_results": {"notes": ["Every transition is moved up by 0.24 eV, which makes the least direct gap 1.31 eV, as in HSE06. The band gap in HSE06 is 0.68 eV, and without phonons nothing is absorbed between the two.", "The transition across r²SCAN+rVV10's least direct gap, at a point near k = (0.47, 0, 1.23), is forbidden or nearly so: its Kane energy 2|p|²/m is under 0.01 eV. The first transition at that point whose mean Kane energy is 1 eV or more lies 0.68 eV higher.", "The polarisations' onsets lie close together: their spread, from where one reaches 1 per μm to where all do, is 0.06 eV.", "Up to 8 eV, the mean ε₂, smoothed by 0.1 eV, has a peak of 14 at 4.0 eV.", "Light of 589 nm lies above the direct gap, so the index there is the real part of a complex one, which we haven't tested and which can change fast with the wavelength. The mean index doesn't rise from 656 nm to 486, where it is 3.84 and 3.40, so it has no Abbe number.", "The mean indices, the absorption, its onsets and the efficiency are from n and k averaged over the three principal polarisations, whose permittivities are the eigenvalues of the complex tensor. The electronic permittivity is the mean of those eigenvalues in the static limit, and so needn't be the mean index squared. At 589 nm the three polarisations have indices of 3.08, 3.08 and 4.84, and coefficients 4πk/λ of 6.2, 6.2 and 56 per μm. Where the polarisations differ much, a real film or powder can be far from their mean, depending on its grains' size and orientation.", "Sunlight (AM1.5G) offers 61.1 mA/cm² above the band gap of 0.68 eV, of which a film 500 nm thick on a mirror, with no reflection at its front, absorbs 28.3 by direct transitions. With only the radiative loss of a perfect absorber with that gap, a film's efficiency would be 10.0%. With so indirect a gap a real film also absorbs with a phonon's help, as silicon does, and could be far more efficient.", "Spin–orbit coupling, which is left out, narrows the band gap by 0.23 eV, but hardly changes the least direct one. A solar cell's efficiency could be far from this one.", "The onsets share the error of HSE06's gap. In our tests on 27 semiconductors to which it gave under 1 eV, HSE06 missed the measured gap by 0.2 eV on average."]}, "run_times": {"this_property": ["HSE06 single point with band energies (8 atoms, 75 k-points, bands at 5 k-points): 30 s on 16 vCPUs (Intel Xeon).", "r²SCAN+rVV10 single point with independent-particle optics (8 atoms, 196 k-points, 86 bands, k·p interpolation between the k-points): 20 s on 4 vCPUs (AMD EPYC).", "r²SCAN+rVV10 single point with independent-particle optics (8 atoms, 196 k-points, 1 k-point for the optics, 13 empty bands): 12 s on 4 vCPUs (AMD EPYC).", "Together these used 10 vCPU-minutes."]}}